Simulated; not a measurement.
{"step": "SiHI3* → SiI3* + H*", "face": "hexagonal MoSi₂(10-11)", "about": "Part of a network of reactions for the thermal atomic layer deposition of MoSi2 on itself. The slab was cut from the crystal at rev-vdW-DF2's lattice (a = 4.612, c = 6.600 Å), and is 6.8 Å thick, with its lowest 45% of atoms held and Si outermost. In rev-vdW-DF2 it had the lowest surface energy, by only 0.7%, of 24 endings of 6 low-index faces that aren't polar, each in its smallest cell, at chemical potentials midway between those of the film's equilibria with its two neighbouring solids. In rev-vdW-DF2's tests of this slab with Cl, CO and an adatom, a finer k-mesh than the energies' moved an energy of adsorption by up to 0.02 eV (1.5%), a wider cell (where the site was the same) by 0.02 eV (1.3%), and more held layers by 0.03 eV (2.0%), where the percentages are of those energies' mean size. The solid MoSi2 of a cycle's reactions is the usual form, against which this one's static energy is +0.028 eV an atom in rev-vdW-DF2. The film is taken to be this form of the crystal, though it may grow in another, or be amorphous.", "method": "Plane-wave PAW DFT in our DFT code. rev-vdW-DF2 made the structures and vibrations, from starts that learned potentials proposed, and r²SCAN+rVV10, optB88-vdW and RPBE are single points on those structures. optB88-vdW is close kin to rev-vdW-DF2, so their agreement shows little, and RPBE has no dispersion, so it binds large fragments too weakly. A star marks what is adsorbed. Each fragment is alone in its cell on a clean face, where a film that grows is crowded and rough. Energies are electronic, with no zero-point energy unless they say so. The slab is Mo18Si42, with its lowest 27 atoms held, in a cell of 1.07 nm² by 22.5 Å, with a dipole correction. Its k-mesh is 2×2 shifted for structures and 3×3 for energies, which are extrapolated from a Gaussian smearing of 0.2 eV. Each energy had a search for lower electronic states. rev-vdW-DF2's also tested for a magnet, and the other methods have spin only where it found one. Wavenumbers are with the slab held still, so by the reduced mass the stretch of a bond to one of its atoms is too low, by up to about half where that atom is much the lighter. Reactants and products are each at their lowest found, and apart, from runs that aren't among those timed here. For a metal complex that any cycle doses, a whole silane, H2, O2, O3 and N2O, that is only among the forms in which it lands from the gas. Free molecules and solids were relaxed in rev-vdW-DF2 too, in cells and meshes of their own, and each method has one cutoff for them and the slab. Atoms count as bonded within 1.22 times the sum of their covalent radii plus 0.1 Å, and hollows of different stacking aren't told apart.", "search": "The learned potential PET-MAD began 18 scans and 40 guesses with the bonds half made, and refined the lowest, which it also tried at 24 other places. Another learned potential climbed from 32 copies of the lowest tops. DFT tried 2 of the lowest paths, and a lower one may exist. Moves between sites and conformers are taken to be faster than the step. One calculator jumped between all these structures, which is the likely cause of any warning on its trajectory's energy.", "known_errors": ["Against 15 barriers of small molecules on Ru, Rh, Ir and NiAl, derived from measurements (three are those of functionals that match molecular beams, one of them RPBE), the mean absolute error was 0.41 eV (46% of the mean size) in rev-vdW-DF2, 0.50 (55%) in r²SCAN+rVV10, 0.35 (39%) in optB88-vdW and 0.16 (18%) in RPBE. On average rev-vdW-DF2 put the 7 from the gas 0.56 eV (77%) too low, the 5 splittings on the surface 0.29 eV (31%) too low and the 3 recombinations 0.28 eV (22%) too high. In rev-vdW-DF2, 29 differences between them of over 0.2 eV (0.87 on average) were 58% off, and 86% had the right sign. So rev-vdW-DF2 missed our pass mark (0.2 eV and 25%, with differences under 50% off and 85% right in sign). RPBE met it. Trends between faces are barely tested. No measured case had a halogen, a precursor or a large ligand, or was on Mo or a silicide.", "A random 162 steps were searched again on PET-MAD alone, about three times as hard and from another seed. In rev-vdW-DF2 its top was over 0.1 eV lower (about 14% of a typical barrier) in 24, and that much higher in 11. Only 10 of the lower ones were converged saddles that lead to the products, and those were at most 0.5 eV lower.", "As a test of the program alone, VASP made r²SCAN+rVV10 single points on the same structures for 1099 steps of smaller fragments without spin. Its barriers differed from our DFT code's by a mean 0.004 eV (0.6% of their mean size), and by at most 0.03."], "outcome": "The top is a saddle that was converged on DFT's forces, with a negative curvature along its mode. DFT relaxations from its two sides gave the structures before and after it. Those could stop at 0.05 eV/Å, so either may be a shelf and no true minimum. The saddle's mode hardly changes the reacting Si–H distance, so it's mainly another motion, such as a turn, a slide or an approach to the slab.", "top_above_the_reactants_eV": {"rev-vdW-DF2": 0.12, "r²SCAN+rVV10": 0.19, "optB88-vdW": 0.19, "RPBE": 0.38, "range": "0.26 eV, 118% of their mean size (0.07 eV without RPBE)"}, "top_above_the_free_molecule_eV": {"rev-vdW-DF2": -0.58, "r²SCAN+rVV10": -0.52, "optB88-vdW": -0.64, "RPBE": 0.7, "signs": "differ, but only by RPBE's"}, "rates": {"about": "By transition-state theory, at kT/h over the highest in free energy of the top and the two sides, with no tunnelling, diffusion or count of equivalent paths. Where two fragments meet, a constant is per site, and is to be multiplied by both coverages. The adsorbate's atoms vibrate harmonically on a rigid slab, with imaginary modes and those under 50 cm⁻¹ raised to that, which understates the entropy of what is loosely bound.", "°C": [200, 300, 400], "forward": {"rev-vdW-DF2_zero_point_change_to_the_top_eV": -0.07, "rev-vdW-DF2_prefactor_over_the_top_at_300_°C_per_s": "5.3e+12", "log10_rate_constant_per_s": {"rev-vdW-DF2": [12.2, 12.3, 12.4], "r²SCAN+rVV10": [11.4, 11.7, 11.9], "optB88-vdW": [11.4, 11.7, 11.9], "RPBE": [9.4, 10.0, 10.4], "range": [2.8, 2.3, 2.0], "range_without_RPBE": [0.8, 0.6, 0.5]}}, "backward": {"rev-vdW-DF2_zero_point_change_to_the_top_eV": -0.03, "rev-vdW-DF2_prefactor_over_the_top_at_300_°C_per_s": "1.1e+13", "log10_rate_constant_per_s": {"rev-vdW-DF2": [-2.3, 0.4, 2.3], "r²SCAN+rVV10": [-4.2, -1.2, 1.0], "optB88-vdW": [-0.6, 1.8, 3.5], "RPBE": [1.8, 3.8, 5.2], "range": [6.0, 5.0, 4.2], "range_without_RPBE": [3.6, 3.0, 2.5]}}, "from_the_gas": {"about": "Of an ideal gas that is trapped at every collision, and then either leaves or takes this step, on 15 sites a nm².", "collisions_per_site_and_s_at_10_Pa": [4000.0, 3600.0, 3300.0], "log10_chance_per_collision": {"rev-vdW-DF2": [0.0, -0.1, -0.3], "r²SCAN+rVV10": [0.0, -0.3, -0.6], "optB88-vdW": [0.0, 0.0, -0.1], "RPBE": [-12.0, -10.6, -9.6], "range": [12.0, 10.6, 9.5], "range_without_RPBE": [0.0, 0.3, 0.5]}}}, "in_rev-vdW-DF2": {"apart": {"SiHI3*": "no bond to the slab", "H*": "H to 1 Mo and 1 Si", "SiI3*": "Si to 1 Mo and 2 Si; I to 1 Si; I to 1 Mo and 1 Si"}, "along_the_path": {"before": {"eV_against_the_top_on_the_structures_mesh": -0.07, "parting_Si2–H3_Å": 1.51, "bonded": "no bond to the slab"}, "top": {"eV_against_the_top_on_the_structures_mesh": 0.0, "parting_Si2–H3_Å": 1.59, "bonded": "H to 1 Mo"}, "after": {"eV_against_the_top_on_the_structures_mesh": -1.36, "parting_Si2–H3_Å": 2.37, "bonded": "I to 1 Si (×2); Si to 1 Mo and 1 Si; H to 1 Mo and 1 Si"}}, "at_the_top": {"bonds_to_the_slab_Å": {"H3–Mo(s)": [1.99]}, "own_bonds_Å": {"I1–Si2": 2.5, "Si2–H3": 1.59, "Si2–I4": 2.49, "Si2–I5": 2.46}, "bader_charge_e": -0.13, "bader_charges_e": {"I1": -0.35, "Si2": 1.58, "H3": -0.56, "I4": -0.39, "I5": -0.41}, "work_function_eV": {"clean": 5.07, "with_it": 4.85}, "d_band_centre_of_the_bonded_atoms_when_clean_eV": -0.1, "largest_move_of_a_slab_atom_Å": 0.28, "wavenumbers_cm-1": "153i 14 20 23 37 48 58 68 77 134 344 369 463 587 1563", "structure_Å": "I1 0.00 0.00 2.61; Si2 -2.43 -0.44 2.20; H3 -3.04 -0.49 0.73; I4 -2.89 -2.79 2.86; I5 -3.83 1.13 3.49; Mo(s) -2.75 0.09 -1.15"}}, "notes": ["SiHI3* is taken as it lands from the gas, with no full bond from its Si to the slab. A form with one may be much lower, and may be the one in which it lands on another face.", "Past the top further bonds part, to give SiI2* + H* + I*, so the path doesn't end at the equation's products, and any backward rate follows only from detailed balance.", "In RPBE the reactant lies above the free molecule at this structure, so that method's rates here mean little."], "notes_on_the_results": {"doubts": ["SiI3* moves an atom of the slab by 0.9 Å, so it doesn't simply lie on the face as that was cut."]}, "run_times": ["a search for a fragment's poses with the learned potential PET-MAD (65 atoms): 333 s on 16 vCPUs (AMD EPYC).", "a search for a step's saddles with the learned potential PET-MAD (65 atoms): 829 s on 16 vCPUs (AMD EPYC).", "rev-vdW-DF2 search for a saddle and its ends in our DFT code, with the learned potential PET-MAD choosing the steps, 2 runs (65 atoms): 220 to 587 s each on 16 vCPUs (AMD EPYC, Intel Xeon).", "rev-vdW-DF2 relaxation of a slab in our DFT code (60 atoms): 35 s on 16 vCPUs (Intel Xeon).", "rev-vdW-DF2 single point on a slab in our DFT code, with a search for lower electronic states, 3 runs (60 to 65 atoms): 17 to 202 s each on 16 vCPUs (AMD EPYC).", "r²SCAN+rVV10 single point on a slab in our DFT code, with a search for lower electronic states, 2 runs (60 to 65 atoms): 61 to 73 s each on 16 vCPUs (AMD EPYC).", "optB88-vdW single point on a slab in our DFT code, with a search for lower electronic states, 2 runs (60 to 65 atoms): 24 to 101 s each on 16 vCPUs (AMD EPYC, Intel Xeon).", "RPBE single point on a slab in our DFT code, with a search for lower electronic states, 2 runs (60 to 65 atoms): 21 to 34 s each on 16 vCPUs (AMD EPYC, Intel Xeon).", "searches for saddles and their ends with a learned potential, and not DFT (65 atoms): 31 s on one shared H100.", "rev-vdW-DF2 force constants of an adsorbate by finite differences in our DFT code (65 atoms): 307 s on 16 vCPUs (Intel Xeon)."]}